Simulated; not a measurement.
{"formula": "AgZn", "space_group": "Pm-3m", "property": "optical response and colour of a metal", "method": {"name": "r²SCAN", "program": "dft", "known_error": "In our tests on 21 metals, its reflectance near 633 nm missed the measured one by 4 percentage points in the median, but by 19 to 28 in copper, TiN and AuAl₂, and in an earlier test by 38 in VN."}, "notes": ["The spectrum is that of independent particles, without local fields or spin–orbit coupling. The free electrons' damping isn't calculated, but taken as 0.1 eV. The transitions between bands are smeared by 0.1 eV, and their lifetimes, which would smooth peaks and dips, are left out.", "A reflectance is a flat surface's at normal incidence, and the colour is that of its mirror reflection in daylight. They and ε are means over polarisations. The film is free-standing and has that mean ε, and the sunlight is AM1.5G. The sphere is far smaller than the wavelength, and a value for a range is a mean over photon energy. The dip is the lowest clear local minimum from 390 to 750 nm, and its place is only rough.", "r²SCAN puts the filled d bands of Ag too high, so any transitions from them begin too low, in a true metal by some tenths of an eV.", "The lowest plasmon is taken as the first energy at which ε₁ rises through zero with an ε₂ under 2, or under 5 if that zero is sharp.", "The remaining notes are on the crystal's structure and ground state.", "A real form can lie above another if it is made at high pressure or temperature. DFT can also misrank two forms, as r²SCAN puts rutile above anatase, and hcp Co above bcc."], "values": {"unscreened_plasma_energy_of_free_electrons_eV": 9.67, "lowest_plasmon_eV": null, "interband_onset_eV": null, "reflectance_percent": {"450 nm": 57, "550 nm": 52, "633 nm": 89, "650 nm": 92}, "permittivity_at_633_nm": {"ε1": -12, "ε2": 2.8}, "dip_in_reflectance": {"wavelength_nm": 540, "reflectance_percent": 51}, "interband_ε2": {"0.5 eV": 2.4, "0.75 eV": 0.6, "1 eV": 0.28, "1.25 eV": 0.14, "1.5 eV": 0.09, "2 eV": 1.9, "3 eV": 11, "5 eV": 3.1}, "plasmonic_quality_−ε1/ε2_at_633_nm": 4.4, "colour_CIELAB": {"L*": 83, "a*": 19, "b*": 5, "C*": 20}, "sunlight_absorbed_by_an_opaque_piece_percent": 17, "daylight_through_a_10_nm_film_percent": 47, "absorption_of_a_small_sphere_in_water_um2_per_um3": {"400 to 700 nm": 22, "700 to 1350 nm": 0.49}, "mean_interband_ε2_from_800_to_2500_nm": 0.49}, "structure": {"cell": {"a": 3.141}, "sites": [["Ag", "1a", 0, 0, 0], ["Zn", "1b", 0.5, 0.5, 0.5]], "relaxed_in": "r²SCAN", "starting_structure": "a measured one from the Crystallography Open Database"}, "ground_state": {"method": "r²SCAN", "program": "dft", "energy_above_hull_meV_per_atom": 17, "magnetic_order": "none"}, "notes_on_the_results": {"notes": ["The mean ε₁ first rises through zero at 7.27 eV, but with an ε₂ of 2.2 that is too damped to count as a plasmon. With such a loss a zero counts only if its width is under a fifth of its energy, and this one's is 4.54 eV. The mean ε has no plasmon up to 22 eV.", "Up to 8 eV, the mean ε₂ of the transitions between bands has a local peak of 11 at 2.7 eV. It is already over 1 at 0.3 eV, the lowest energy that is looked at, so no onset is given. But it falls under 1 higher up. Counting only energies below 5 eV, it stays there longest from 0.66 eV, and that stretch ends at 1.87 eV.", "Between 0.5 and 5 eV, a small sphere of it in water absorbs with its most prominent peak at 2.17 eV, where its cross-section for each volume is 38 μm² per μm³ and ε is −5.5 + 5.5i. By 5 eV that cross-section has risen further, to 155. The sphere's plasmon needs ε₁ near −3.5 and a small ε₂.", "The remaining notes are on the crystal's structure and ground state.", "Another structure of this formula, one from the Materials Project in space group Pm, lies 8 meV per atom below the crystal."]}, "run_times": {"this_property": ["r²SCAN single point with independent-particle optics (2 atoms, 2,048 k-points, 11 empty bands): 7 s on 4 vCPUs (AMD EPYC)."]}}